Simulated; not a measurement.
{"formula": "LaTaN3", "space_group": "C2/m", "property": "effective masses", "method": {"name": "r²SCAN without spin–orbit coupling or phonons, as the bare bands' conductivity masses, averaged over each edge's carriers at 300 K", "program": "The DFT code and BoltzTraP2 26.3.1", "known_error": "In our tests against HSE06 with spin–orbit coupling, r²SCAN's mean masses were 8% off for the electrons of 12 semiconductors and 13% off for the holes of nine, which were mostly too light."}, "notes": ["A carrier's mass is the harmonic mean over directions.", "The distance to the next band is the least at one k-point, among the states within 0.1 eV of the edge.", "Coordinates of k are in the reciprocal axes of the conventional cell.", "The remaining notes are on the crystal's structure and ground state.", "The gap in r²SCAN is typically 20 to 30% too narrow, by our tests."], "caution": "Some of these results are doubtful; see the notes after them.", "values": {"electron_mass_mₑ": 0.65, "electron_masses_by_direction_mₑ": {"at 20° from the normal to the bc plane": 0.53, "along b": 0.68, "at 20° from c": 0.78}, "electron_density_of_states_mass_mₑ": 1.0, "effective_density_of_conduction_states_at_300_K_per_cm3": 2.5e+19, "conduction_bottom_at": "zone-boundary point k = (0, 0, 0.5)", "distance_to_the_next_conduction_band_eV": 0.65, "hole_mass_mₑ": 1.6, "hole_masses_by_direction_mₑ": {"along b": 1.1, "along c": 1.4, "normal to the bc plane": 4.5}, "hole_density_of_states_mass_mₑ": 2.8, "effective_density_of_valence_states_at_300_K_per_cm3": 1.2e+20, "valence_top_at": "zone-boundary point k = (0.5, 0.5, −0.5)", "distance_to_the_next_valence_band_eV": 1.09}, "structure": {"cell": {"a": 11.866, "b": 4.003, "c": 6.441, "beta": 104.26}, "sites": [["La", "4i", 0.1186, 0, 0.3364], ["Ta", "4i", 0.3492, 0, 0.1174], ["N", "4i", 0.1697, 0, 0.9748], ["N", "4i", 0.3389, 0, 0.4051], ["N", "4i", 0.4762, 0, 0.8814]], "relaxed_in": "r²SCAN", "starting_structure": "a calculated one from the Alexandria database"}, "ground_state": {"method": "r²SCAN", "program": "dft", "energy_above_hull_meV_per_atom": 89, "magnetic_order": "none"}, "notes_on_the_results": {"notes": ["HSE06 puts the conduction bottom at zone-boundary point k = (0.5, 0.5, 0), so the electrons' masses may differ from these.", "The remaining notes are on the crystal's structure and ground state.", "Another structure of this formula, one from the Materials Project in space group P2_1/c, lies 29 meV per atom below the crystal."]}, "run_times": {"this_property": ["r²SCAN single point with band energies (10 atoms, 72 k-points, bands at 102 k-points): 7 s on 4 vCPUs (AMD EPYC).", "r²SCAN single point with band energies, 4 runs (10 atoms, 72 k-points): from 13 s (bands at 289 k-points) to 16 s (bands at 320 k-points) on 16 vCPUs (Intel Xeon), summing to 57 s.", "BoltzTraP2, band interpolation and Boltzmann transport (10 atoms, 2 bands, 611 irreducible k-points): 7 s on 4 vCPUs (Intel Xeon).", "Together these used 16 vCPU-minutes."]}}